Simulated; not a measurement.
{"formula": "RbAgHgCl5", "space_group": "C2/c", "property": "electric field gradients and quadrupole couplings", "method": {"name": "r²SCAN+rVV10", "program": "dft", "known_error": "These runs use's own PAW data, which differ from the ground state's."}, "notes": ["The gradients are for atoms at rest. Vzz is the tensor's principal value of largest size. A coupling is the size of eQVzz/h, for the isotope's tabulated quadrupole moment Q (Stone, IAEA, INDC(NDS)-0833, 2021). A site's number counts its element's sites in the structure's order.", "Spin–orbit coupling is left out, which can move the gradients at and beside Hg. In our tests it moved some heavy elements' by next to nothing, and Bi's in Bi₂Se₃ by over half.", "We haven't compared a gradient at Hg with measurement, so the known error doesn't cover it."], "caution": "Some of these results are doubtful; see the notes after them.", "structure": {"cell": {"a": 8.858, "b": 11.084, "c": 9.873, "beta": 111.08}, "sites": [["Rb", "4e", 0, 0.3593, 0.25], ["Ag", "4a", 0, 0, 0], ["Hg", "4e", 0, 0.7443, 0.25], ["Cl", "4e", 0, 0.0338, 0.25], ["Cl", "8f", 0.1342, 0.2491, 0.5868], ["Cl", "8f", 0.2306, 0.4203, 0.9457]], "relaxed_in": "r²SCAN+rVV10", "starting_structure": "a calculated one from the Alexandria database"}, "values": {"sites": {"Rb": {"Vzz_1e21_V_per_m2": -3.56, "asymmetry": 0.96, "isotope": "87Rb", "quadrupole_coupling_size_MHz": 11.5, "highest_NQR_line_MHz": 6.58}, "Ag": {"Vzz_1e21_V_per_m2": 7.88, "asymmetry": 0.49}, "Hg": {"Vzz_1e21_V_per_m2": -51.4, "asymmetry": 0.06, "Vzz_axis": "towards a neighbouring Cl", "isotope": "201Hg", "quadrupole_coupling_size_MHz": 481, "highest_NQR_line_MHz": 241}, "Cl1": {"Vzz_1e21_V_per_m2": 26.0, "asymmetry": 0.31, "isotope": "35Cl", "quadrupole_coupling_size_MHz": 51.4, "highest_NQR_line_MHz": 26.1}, "Cl2": {"Vzz_1e21_V_per_m2": 21.2, "asymmetry": 0.04, "isotope": "35Cl", "quadrupole_coupling_size_MHz": 41.9, "highest_NQR_line_MHz": 21.0}, "Cl3": {"Vzz_1e21_V_per_m2": 17.6, "asymmetry": 0.0, "isotope": "35Cl", "quadrupole_coupling_size_MHz": 34.8, "highest_NQR_line_MHz": 17.4}}}, "ground_state": {"method": "r²SCAN+rVV10", "program": "dft", "energy_above_hull_meV_per_atom": 65, "magnetic_order": "none"}, "notes_on_the_results": {"notes": ["At Rb, Ag, Cl1, Cl2 and Cl3, a coarser mesh of k-points may change the gradient by up to a quarter, or by 0.04 × 10²¹ V/m² where it is small.", "Where the asymmetry is near 1, Vzz's sign and axis say little.", "The remaining notes are on the crystal's structure and ground state.", "The ground state's bands, in r²SCAN+rVV10, touch or overlap only slightly, and that functional can close a real gap."]}, "run_times": {"this_property": ["r²SCAN+rVV10 single point with electric field gradients (16 atoms, 432 k-points): 70 s on 16 vCPUs (Intel Xeon).", "r²SCAN+rVV10 single point with electric field gradients on a coarser k-mesh as a check (16 atoms, 245 k-points): 1.7 min on 4 vCPUs (Intel Xeon).", "Together these used 26 vCPU-minutes."]}}